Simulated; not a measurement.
{"formula": "SnP2N4", "space_group": "Cmm2", "property": "effective masses", "method": {"name": "r²SCAN without spin–orbit coupling or phonons, as the bare bands' conductivity masses, averaged over each edge's carriers at 300 K", "program": "The DFT code and BoltzTraP2 26.3.1", "known_error": "In our tests against HSE06 with spin–orbit coupling, r²SCAN's mean masses were 8% off for the electrons of 12 semiconductors and 13% off for the holes of nine, which were mostly too light."}, "notes": ["A carrier's mass is the harmonic mean over directions.", "The distance to the next band is the least at one k-point, among the states within 0.1 eV of the edge.", "Spin–orbit coupling on its heavy atoms can change the masses markedly.", "The calculated cell is nearly 2 copies of a smaller one. That folds the bands, so the next band can be the same one, brought from another wavevector.", "The remaining notes are on the crystal's structure and ground state.", "The gap in r²SCAN is typically 20 to 30% too narrow, by our tests."], "values": {"electron_mass_mₑ": 2.0, "electron_masses_by_direction_mₑ": {"along a": 1.5, "along b": 1.6, "along c": 6.0}, "electron_density_of_states_mass_mₑ": 2.6, "effective_density_of_conduction_states_at_300_K_per_cm3": 1e+20, "distance_to_the_next_conduction_band_eV": 0.01, "hole_mass_mₑ": 2.4, "hole_masses_by_direction_mₑ": {"along c": 1.7, "along b": 2.5, "along a": 4.3}, "hole_density_of_states_mass_mₑ": 5.5, "effective_density_of_valence_states_at_300_K_per_cm3": 3.2e+20, "distance_to_the_next_valence_band_eV": 0.0}, "structure": {"cell": {"a": 11.743, "b": 11.845, "c": 8.249}, "sites": [["Sn", "4d", 0.1478, 0, 0], ["Sn", "4e", 0, 0.1492, 0.2921], ["Sn", "4e", 0, 0.349, 0.7813], ["P", "4c", 0.25, 0.25, 0.3981], ["P", "4c", 0.25, 0.25, 0.8948], ["P", "8f", 0.124, 0.3778, 0.1465], ["P", "8f", 0.1284, 0.1237, 0.6404], ["N", "4d", 0.1421, 0, 0.7278], ["N", "4d", 0.3571, 0, 0.2188], ["N", "4e", 0, 0.1443, 0.5646], ["N", "4e", 0, 0.3536, 0.0592], ["N", "8f", 0.1364, 0.2158, 0.7915], ["N", "8f", 0.1377, 0.2791, 0.2833], ["N", "8f", 0.2168, 0.1399, 0.4991], ["N", "8f", 0.2179, 0.3633, 0.9974]], "relaxed_in": "r²SCAN", "starting_structure": "a calculated one from the Open Quantum Materials Database"}, "ground_state": {"method": "r²SCAN", "program": "dft", "energy_above_hull_meV_per_atom": 0, "magnetic_order": "none"}, "run_times": {"this_property": ["r²SCAN single point with band energies, 6 runs (42 atoms, 3×3×3 k-mesh): from 20 s (bands at 24 k-points) to 2.5 min (bands at 320 k-points) on 16 vCPUs (AMD EPYC), summing to 9.2 min.", "r²SCAN single point with band energies (42 atoms, 3×3×3 k-mesh, bands at 1 k-point): 31 s on 4 vCPUs (AMD EPYC).", "BoltzTraP2, band interpolation and Boltzmann transport (42 atoms, 9 bands, 432 irreducible k-points): 8 s on 4 vCPUs (AMD EPYC).", "Together these used 2.5 vCPU-hours."]}}